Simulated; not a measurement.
{"defect": "a vacancy of N", "passivant": "O", "place": "6.0 Å into the GaN from interface 2, the N face, (000-1), of GaN under Si₃N₄", "stack": "Si₃N₄ on the polar faces of GaN", "series": ["the passivants of one N vacancy (at N71, a vacancy of N) in a stack of Si₃N₄ on the polar faces of GaN, by the passivant", "O at the N vacancy of GaN in a stack of Si₃N₄ on the polar faces of GaN, by its depth at interface 1, the Ga face, (0001), of GaN under Si₃N₄"], "model": "The clean cell has 292 atoms and is 11.5 × 11.5 Å in the plane. It repeats 12 Å of GaN and 11 Å of amorphous Si₃N₄, with no vacuum. In the plane the GaN has r²SCAN's lattice constant (a = 3.184 Å). The film is one small network of about 3.0 g/cm³, which stands in for the glass. 10% of its atoms are H, which its band edges and permittivity leave out. Interface 1 has 13 Ga–N bonds to the film. Interface 2 has seven N–Si bonds to the film, with three threefold N atoms left unbonded to it. Both faces' bonding was chosen by counting electrons, to fill every bond and to offset the crystal's polarisation. In r²SCAN the highest filled level, which lies mostly on N in the film, is 0.4 eV over the channel's valence edge. The cell has one twofold N atom, five fourfold N atoms and one fivefold Si atom. The cell is one of 48 networks that were annealed by switching bonds under a model of springs, with 21 H atoms on chosen sorts of site. The learned potential PET-MAD relaxed the lowest, and r²SCAN chose among eight for a low energy, a clean gap, a small field in the channel and a usual density. The cell was aged until 47 anneals and pushes with PET-MAD proposed nothing that r²SCAN put 0.01 eV lower. r²SCAN then relaxed its atoms and its period. A real interface has many local structures, and this is only one.", "method": "Plane-wave PAW DFT in our DFT code, with waves that fade out about a cutoff of 510 eV and end at 561, the one k-point (¼, ¼, ¼) and 0.01 eV of Gaussian smearing. The meta-GGA r²SCAN and the screened hybrid HSE06 each relaxed all the atoms, at a fixed lattice. The learned potential PET-MAD, which knows no charge, relaxed 86 starts of the bare defect and 52 with the passivant, and proposed their forms. Rough neutral single points, and then the relaxed states' orbitals, suggested which charges could be stable with the Fermi level between about 0.0 and 3.5 eV on HSE06's scale below. No charge past ±4 was tried, nor past ±2 in a cell that differs from the clean one only by an O atom or an added H. r²SCAN relaxed the likeliest forms, and any that were built by rule, with the charge +3, +2, +1, 0, −1, −2, −3 or −4 when bare and +1 or 0 with the passivant. In each charge that the bare defect or the passivated one held, it also relaxed any new form among the lowest two that another learned potential found from those forms and 32 or more distortions. For the bare and the passivated defect that search had two rounds, whose starts and forms are counted together, repeats included. The second had more and other distortions, and handed up to twice as many forms to r²SCAN. HSE06 relaxed the lowest of them, and further starts. Each charge's lowest state was then solved again with a free spin and a search for lower electronic states. A charge counts only if it stays at the defect, and its periodic images are removed by this study's own solution of Komsa and Pasquarello's model for layered dielectrics. The single points are only of the charges that HSE06 holds. So small a cell can't show a shallow level. A layer's band edges are calculated apart, in the same functional on a k-mesh, and lined up by the potential at its inner atoms. They are the bulk material's, and lack a thin layer's confinement, though a monolayer's are those of the lone sheet. A crystal's have r²SCAN's shift from spin–orbit coupling, which nothing else has, and a glass's lie in the tails of its bands. No energy has vibrations or temperature.", "known_errors": "Against 10 measured activation energies of H₂'s reaction with dangling bonds and of the H's loss, with zero-point terms, HSE06 was 0.35 eV off on average (16% of their size). That missed our marks, but beat predicting no change between like cases. The others' mean misses were: HISS 0.36 eV (17%), r²SCAN 0.39 eV (18%). At the Si and Ge of a channel, its barriers counted from H₂ in the gas were on average 0.33 eV too low (21%), and its energies to free an H atom 0.48 eV too high (18%). Some of the measured barriers count from H₂ dissolved in the oxide, which could move that first error by 0.1 eV (6%) either way. Those are all in Si, SiGe, SiC or SiO₂, and no other material's, passivant's or step's energy was checked. r²SCAN's anharmonic X–H stretches were on average 2.6% from 12 measured ones, some of them on free surfaces. That failed our check, as it did no better between like cases than predicting no change. Against 10 measured levels of dangling bonds at Si and SiC under SiO₂, HSE06 was 0.58 eV off on average (28% of the gap). That failed our check, as it did no better between like cases than predicting no change. On Si its +1/0 levels were on average 0.31 eV too low (28%), and its 0/−1 levels 0.13 eV too high (12%). On SiC those of a C adatom over a second-layer C, which may not be the measured centre, were 2.01 eV too high (62%). On the hollow site, which was tried afterwards, its +1/0 level was 0.43 eV too low (13%), and its 0/−1 level 0.92 eV too high (28%). Against 46 measured levels of main-group defects in bulk crystals, placed in the middle of such stacks' channels, HSE06 gave a value for 43, and was 0.13 eV off on average (7% of the gap). That missed our marks, but beat predicting no change between like cases. Against 24 measured levels of transition metals placed likewise, HSE06 was 0.18 eV off on average (13% of the gap). That passed our check. Against 9 measured levels in insulators, which are less surely assigned, HSE06 gave a value for 7, and was 0.54 eV off on average (8% of the insulator's calculated gap), mostly too low. That missed our marks, but beat predicting no change between like cases. Against 36 measured valence offsets at insulators, HSE06 was 0.73 eV off on average (36% of their size), mostly too low. That missed our marks, but beat predicting no change between like cases. HSE06's isotropic hyperfine couplings were a median of 22% from 9 measured ones. That missed our marks, but beat predicting no change between like cases. This stack's HSE06 barrier for holes from amorphous Si₃N₄ into GaN, at its (0001) face, is 0.10 eV (23%) over the median of 4 laboratories' measurements, which span 1.6 eV. This stack's HSE06 barrier for holes from GaN into amorphous Si₃N₄, at its (000-1) face, is 0.51 eV (11% of the latter layer's calculated gap) under the median of 2 laboratories' measurements. At the nitride's K centre (a dangling bond on Si with three N behind it), HSE06 had the neutral's spin on that Si, as measured, at 6 of 6 sites, and the measured negative U at 2 of 6 sites (with no value at 1). The mean of its two levels was 1.22 eV too low (27% of the gap). This is no independent check. A 4×4 k-mesh moved r²SCAN's formation energies of seven defects by up to 0.03 eV (about 1%) in a stack on Si that is 12 Å wide, and a Si vacancy's by 0.18 eV (about 5%) in one of 11 Å. The search for forms had one round unless the method says two, and it can miss a lower one, above all in a glass. After one round, a harder search put some charge over 0.1 eV lower in r²SCAN in 18 of 70 random defects, by 0.55 eV on average (19% of those formation energies) and up to 1.3. After two, a third round did so in 8 of 50 others, by 0.47 eV on average (23% of those formation energies) and up to 1.0. A state with fewer than two unpaired electrons had our DFT code's light search for lower electronic states, and its standard one lowered none of 180 such states. In 139 defects, VASP's r²SCAN levels on the same structures differed by 0.02 eV on average (0.8% of the first layer's HSE06 gap). In 73 cases drawn at random, a wider search from another seed found a passivated form over 0.1 eV lower in r²SCAN for 21, by up to 3.44 eV (74% of its binding energy). In 69 cases, VASP's r²SCAN binding energy on the same structures differed by 0.03 eV on average (0.5%).", "notes": ["In HSE06 the valence band of amorphous Si₃N₄ reaches into the gap of GaN, to 0.24 eV, so a level or a Fermi level under that lies in that band.", "With the passivant: None of the other charges that were tried gave HSE06 a deep level in that range. This cell can't show a shallow level."], "conventions": "Edges, levels and orbitals count from each functional's own valence edge of GaN, where that layer comes nearest to the bare defect. A built-in field makes that edge vary with depth, which moves any energy that changes the charge. A binding energy is what it takes to remove the passivant, and a reaction energy is negative where passivation gives energy off. An energy at an edge or at mid-gap has the Fermi level there in GaN, and each defect in its lowest held charge. Atoms keep their numbers in the clean stack, added ones follow those, and z runs across the layers. Each near atom is at its periodic image nearest the defect, so a bond may cross the cell's edge. An IAO charge is an atom's charge in our DFT code's intrinsic atomic orbitals.", "band_edges_eV": {"HSE06": {"GaN": {"valence": 0.0, "conduction": 3.21}, "amorphous Si₃N₄": {"valence": 0.24, "conduction": 4.69}}, "HISS": {"GaN": {"valence": 0.0, "conduction": 4.06}, "amorphous Si₃N₄": {"valence": 0.18, "conduction": 5.46}}, "TASK": {"GaN": {"valence": 0.0, "conduction": 3.11}, "amorphous Si₃N₄": {"valence": 0.31, "conduction": 4.82}}, "r²SCAN": {"GaN": {"valence": 0.0, "conduction": 2.36}, "amorphous Si₃N₄": {"valence": 0.34, "conduction": 3.9}}, "G₀W₀ from HSE06, in the bulk crystal, on HSE06's scale, with no like correction to the defect's levels": {"known_error": "G₀W₀'s edges aren't shown to be better than the hybrids'. It has no vertex terms or vibrations, its gap of Si is 1.41 eV, or 26% over the 1.12 measured at room temperature, and a start from r²SCAN made seven crystals' gaps 6 to 15% narrower.", "GaN": {"valence": -0.8, "conduction": 3.11}}}, "binding_energy_eV": {"against a free O atom": {"with both in charge +1": {"HSE06": 7.85, "HISS": 8.13, "r²SCAN": 8.17}, "at the valence edge": {"HSE06": 7.2, "HISS": 6.7, "r²SCAN": 8.17}, "at mid-gap": {"HSE06": 7.85, "HISS": 8.13, "r²SCAN": 8.17}, "at the conduction edge": {"HSE06": 7.7, "HISS": 7.3, "r²SCAN": 8.17}}}, "reaction_energy_at_mid-gap_eV": {"exchanging atoms with O₂ molecules": {"HSE06": -5.13, "HISS": -5.6, "r²SCAN": -5.35}, "from H₂O, giving off H₂": {"HSE06": -2.52, "HISS": -2.84, "r²SCAN": -2.86}}, "effect on the gap of GaN": {"bare, it has a deep level in the gap; with the passivant, it has the charge +1 across the gap, as a fixed charge or an ionised donor": ["HSE06", "HISS"], "bare, it has the charge +1 across the gap, as a fixed charge or an ionised donor; with the passivant, it has the charge +1 across the gap, as a fixed charge or an ionised donor": ["r²SCAN"]}, "lowest_held_charges_as_the_Fermi_level_rises_through_that_gap": {"bare": {"HSE06": ["+3", "+1", "0", "−1"], "HISS": ["+3", "+1", "0", "−1"], "TASK": ["+1", "0", "−1"], "r²SCAN": ["+1"]}, "passivated": {"HSE06": ["+1"], "HISS": ["+1"], "r²SCAN": ["+1"]}}, "charge_transition_levels_eV": {"bare": {"+3/+2, which are never the lowest together in HSE06": {"HSE06": 0.34, "HISS": 0.73, "TASK": -0.14}, "+3/+1": {"HSE06": 0.32, "HISS": 0.72, "TASK": -0.2}, "+2/+1, which are never the lowest together in HSE06": {"HSE06": 0.3, "HISS": 0.7, "TASK": -0.25}, "+1/0": {"HSE06": 3.09, "HISS": 3.59, "TASK": 2.66, "r²SCAN": 2.42}, "0/−1": {"HSE06": 3.19, "HISS": 3.69, "TASK": 2.74, "r²SCAN": 2.6}}, "passivated": "No deep level was found."}, "agreement_of_the_functionals": {"spread_of_the_binding_energy_at_mid-gap": "0.32 eV, or 4% of HSE06's binding energy", "all_give_the_reaction_with_the_elements_one_sign": true, "all_give_one_effect_on_the_gap": false}, "bare_at_mid-gap_in_HSE06": [{"charge": "+1", "net_spin_moment_mu_B": 0, "atoms": [{"atom": "Ga56", "bonds_angstrom": {"N38": 1.926, "N42": 1.936, "N39": 1.942}, "bond_angles_degrees": [109.2, 109.2, 109.2], "iao_charge": 0.66, "iao_charge_in_the_clean_stack": 0.85}, {"atom": "Ga87", "bonds_angstrom": {"N74": 1.922, "N102": 1.923, "N73": 1.93}, "bond_angles_degrees": [109.6, 109.6, 112.2], "iao_charge": 0.71, "iao_charge_in_the_clean_stack": 0.86}, {"atom": "Ga84", "bonds_angstrom": {"N99": 1.917, "N66": 1.918, "N72": 1.919}, "bond_angles_degrees": [110.0, 110.1, 112.0], "iao_charge": 0.71, "iao_charge_in_the_clean_stack": 0.86}, {"atom": "Ga83", "bonds_angstrom": {"N65": 1.917, "N68": 1.919, "N98": 1.923}, "bond_angles_degrees": [110.0, 111.1, 112.6], "iao_charge": 0.72, "iao_charge_in_the_clean_stack": 0.86}], "distances_across_the_defect_angstrom": {"Ga56–Ga87": 3.1, "Ga56–Ga83": 3.13, "Ga56–Ga84": 3.13, "Ga87–Ga84": 3.27, "Ga84–Ga83": 3.28, "Ga87–Ga83": 3.3}, "largest_move_of_a_host_atom_angstrom": {"within 5 Å": 0.05, "beyond": 0.04}, "localised_orbitals": [{"eV": -0.32, "spin": "both", "filling": 1.0, "share_on_the_near_atoms": 0.46, "largest_shares": {"Ga56": 0.08, "Ga87": 0.06, "Ga84": 0.06, "Ga83": 0.06}}, {"eV": 3.49, "spin": "both", "filling": 0.0, "share_on_the_near_atoms": 0.56, "largest_shares": {"Ga87": 0.15, "Ga83": 0.12, "Ga56": 0.04, "N74": 0.04}}, {"eV": 3.68, "spin": "both", "filling": 0.0, "share_on_the_near_atoms": 0.77, "largest_shares": {"Ga84": 0.22, "Ga83": 0.12, "Ga87": 0.09, "Ga56": 0.06}}, {"eV": 3.79, "spin": "both", "filling": 0.0, "share_on_the_near_atoms": 0.72, "largest_shares": {"Ga56": 0.23, "Ga84": 0.09, "Ga83": 0.07, "Ga87": 0.06}}], "included_correction_for_periodic_images_eV": 0.11}], "passivated_in_HSE06": [{"charge": "+1", "net_spin_moment_mu_B": 0, "atoms": [{"atom": "O293", "bonds_angstrom": {"Ga56": 2.003, "Ga87": 2.029, "Ga84": 2.033, "Ga83": 2.038}, "bond_angles_degrees": [107.7, 107.8, 109.0, 110.2, 110.6, 111.4], "iao_charge": -0.7}], "new_bonds_angstrom": {"Ga56–O293": 2.0, "Ga83–O293": 2.04, "Ga84–O293": 2.03, "Ga87–O293": 2.03}, "largest_move_of_a_host_atom_angstrom": {"within 5 Å": 0.09, "beyond": 0.03}, "included_correction_for_periodic_images_eV": 0.11, "near_atoms_angstrom": {"O293": [0.0, 0.0, 0.0], "Ga56": [0.0, -0.01, -2.0], "Ga87": [1.85, 0.55, 0.61], "Ga84": [-1.39, 1.33, 0.65], "Ga83": [-0.47, -1.88, 0.64], "N42": [1.77, 0.52, -2.5], "N102": [1.76, 0.53, 2.52], "N39": [-1.32, 1.27, -2.55], "N99": [-1.33, 1.25, 2.56], "N98": [-0.44, -1.8, 2.55], "N38": [-0.41, -1.78, -2.58], "Ga116": [0.01, -0.02, 3.17], "N65": [-2.21, -2.28, -0.05], "N72": [-0.88, 3.05, 0.01], "N68": [0.89, -3.05, -0.03], "N66": [-3.09, 0.77, -0.02], "N73": [3.11, -0.76, -0.03]}}], "charges_tried_and_not_held_with_the_passivant": {"HSE06": {"0": "an electron lay in the stack's own empty states, wholly or in part"}, "r²SCAN": {"0": "an electron lay in the stack's own empty states, wholly or in part"}}, "run_times": ["r²SCAN relaxation in our DFT code, 36 runs (291 to 292 atoms): 60 to 985 s each on 16 vCPUs (AMD EPYC, Intel Xeon).", "search of the defect's forms with the learned potential PET-MAD, 4 runs (291 to 292 atoms): 209 to 496 s each on 16 vCPUs (AMD EPYC, Intel Xeon).", "r²SCAN single point with a search for lower states in our DFT code, 4 runs (291 to 292 atoms): 124 to 521 s each on 16 vCPUs (AMD EPYC, Intel Xeon).", "r²SCAN rough single points on the proposed forms in our DFT code, 8 runs (291 to 292 atoms): 92 to 225 s each on 16 vCPUs (AMD EPYC, AMD EPYC 9755, Intel Xeon).", "relaxations with a learned potential, and not DFT, 8 runs (291 to 292 atoms): 4 to 13 s each on one shared H100.", "HSE06 relaxation in our DFT code, 3 runs (291 to 292 atoms): 520 to 712 s each on 16 vCPUs (AMD EPYC, Intel Xeon).", "HSE06 single point with a search for lower states in our DFT code (292 atoms): 599 s on 32 vCPUs (AMD EPYC).", "HSE06 relaxation in our DFT code (291 atoms): 441 s on 32 vCPUs (Intel Xeon).", "HSE06 relaxation in our DFT code, 3 runs (291 atoms): 31 to 49 s each on one H200.", "HSE06 single point with a search for lower states in our DFT code, 5 runs (291 atoms): 35 to 50 s each on one H200.", "HISS single point with a search for lower states in our DFT code, 5 runs (291 atoms): 49 to 58 s each on one H200.", "HISS single point with a search for lower states in our DFT code (292 atoms): 620 s on 32 vCPUs (AMD EPYC).", "TASK single point with a search for lower states in our DFT code, 6 runs (291 to 292 atoms): 135 to 406 s each on 16 vCPUs (AMD EPYC, Intel Xeon).", "r²SCAN relaxation in our DFT code, 5 runs (292 atoms): 12 to 15 s each on one H100.", "r²SCAN single point with a search for lower states in our DFT code (292 atoms): 14 s on one H100.", "HSE06 relaxation in our DFT code, 4 runs (292 atoms): 26 to 33 s each on one H100.", "HSE06 single point with a search for lower states in our DFT code (292 atoms): 45 s on one H100.", "HISS single point with a search for lower states in our DFT code (292 atoms): 60 s on one H100."]}